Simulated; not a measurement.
{"step": "Rh(C2H4)2(acac)* → Rh(CH3C(O)CHC(CH2)O)(C2H4)2* + H*", "covered_by": "Si*, 25 in the cell, or 15.9 a nm²", "abbreviations": {"acac": "acetylacetonate, C5H7O2"}, "face": "Rh(111)", "about": "Part of a network of reactions for the thermal atomic layer deposition of Rh on itself. The slab was cut from the crystal at rev-vdW-DF2's lattice (a = 3.811 Å), and is 6.6 Å thick, with its lowest 50% of atoms held. In rev-vdW-DF2's tests of this slab with Cl, CO and an adatom, a finer k-mesh than the energies' moved an energy of adsorption by up to 0.01 eV (0.6%), a wider cell (where the site was the same) by 0.04 eV (2.1%), and more held layers by 0.06 eV (3.0%), where the percentages are of those energies' mean size. The clean slab has no moment in rev-vdW-DF2, but r²SCAN+rVV10 has a magnetic state that is 3 meV an atom lower, which isn't used.", "method": "Plane-wave PAW DFT in our DFT code. rev-vdW-DF2 made the structures and vibrations, from starts that learned potentials proposed, and r²SCAN+rVV10, optB88-vdW and RPBE are single points on those structures. optB88-vdW is close kin to rev-vdW-DF2, so their agreement shows little. RPBE has no dispersion, so it binds large fragments too weakly, to the slab and to each other. A star marks what is adsorbed. Energies are electronic, with no zero-point energy unless they say so. PET-MAD ran with D3 dispersion. The slab is Rh100, with its lowest 50 atoms held, in a cell of 1.57 nm² by 27.5 Å, with a dipole correction. Its k-mesh is 2×2 shifted for structures and 3×3 for energies, which are extrapolated from a Gaussian smearing of 0.2 eV. Each energy had a search for lower electronic states. rev-vdW-DF2's also tested for a magnet, and the other methods have spin only where it found one. In a bond or a structure the slab's atoms are marked (s) and the layer's (l), and z is from the slab's highest atom under the layer alone. Atoms count as bonded within 1.22 times the sum of their covalent radii plus 0.1 Å, and hollows of different stacking aren't told apart. Wavenumbers are with the slab held still, so by the reduced mass the stretch of a bond to one of its atoms is too low, by up to about half where that atom is much the lighter. The layer is held still too, so the stretch of a heavy atom's bond to one of its light atoms can be several times too low. The layer serves as the surface. Its atoms stay near their places in the lowest arrangement found in which all touch the slab, and none of the slab's moves by over about 1.8 Å. Each energy is taken against that layer alone. Whatever the equation names is added to the whole layer. Whether such a layer would form, or last at a process's temperature, isn't tested here. Each reactant and product is at its lowest found, in a cell of its own with the whole layer. But Rh(C2H4)2(acac)* was sought by landing the free molecule, so a lower form may lie behind a barrier. A path may pass through such a form, and the values still count from the given one.", "the_layer_alone_in_rev-vdW-DF2": {"copies_by_their_bonds": {"Si to 3 Rh": 25}, "contacts_of_bonding_length_between_copies": {"Si–Si": 75}}, "search": "The learned potential PET-MAD began 36 scans and 80 guesses with the bonds half made, and refined the lowest. DFT tried 3 of its lowest paths, and a lower one may exist. Moves between sites are taken to be faster than the step.", "known_errors": ["Against 15 barriers of small molecules on Ru, Rh, Ir and NiAl, derived from measurements (three are those of functionals that match molecular beams, one of them RPBE), the mean absolute error was 0.41 eV (46% of the mean size) in rev-vdW-DF2, 0.50 (55%) in r²SCAN+rVV10, 0.35 (39%) in optB88-vdW and 0.16 (18%) in RPBE. On average rev-vdW-DF2 put the 7 from the gas 0.56 eV (77%) too low, the 5 splittings on the surface 0.29 eV (31%) too low and the 3 recombinations 0.28 eV (22%) too high. In rev-vdW-DF2, 29 differences between them of over 0.2 eV (0.87 on average) were 58% off, and 86% had the right sign. So rev-vdW-DF2 missed our pass mark (0.2 eV and 25%, with differences under 50% off and 85% right in sign). RPBE met it. Trends between faces are barely tested. No measured case had a halogen, a precursor or a large ligand, or was on Mo or a silicide.", "In all 26 whole reactions that were checked against tabulated enthalpies (of metal halides, carbonyls and RuO₄), all four methods put the way from the gaseous precursor to the film too far uphill, by a mean 1.6 to 1.9 eV a molecule (47% to 57% of the mean size). Their spread doesn't show this error, and how it's shared among the steps is unknown.", "That check is of clean faces. Among spectators only two values were checked, water's binding among O on Ru and CO's barrier to burning among O on Rh (with 0.44 of a layer, against the measured 0.5), and the mean absolute error was 0.18 eV (20% of the mean size) in rev-vdW-DF2, 0.33 (37%) in r²SCAN+rVV10, 0.18 (21%) in optB88-vdW and 0.27 (30%) in RPBE. These are too few for a pass.", "A lower arrangement may exist. A fragment that is no step's reactant has seldom had such a start.", "Of 161 random states and tops on covered faces, a search twice as long from another seed found one lower by over 0.1 eV for 29 (18%), by 1.12 eV at most, and only a higher one for 25. It found one for 1 of the 2 that had none.", "In 14 random cases with no spin in the narrower cells, VASP's r²SCAN+rVV10 gave the saddles' heights over their two ends within 0.008 eV of this program's on average (1.0% of their mean size), and 0.04 eV at worst."], "outcome": "The top is a saddle that was converged on DFT's forces, with a negative curvature along its mode. DFT relaxations from its two sides gave the structures before and after it. Those could stop at 0.05 eV/Å, so either may be a shelf and no true minimum.", "top_above_the_reactants_eV": {"covered": {"rev-vdW-DF2": 1.78, "r²SCAN+rVV10": 1.85, "optB88-vdW": 1.79, "RPBE": 2.05, "range": "0.27 eV, 14% of their mean size (0.07 eV without RPBE)"}, "clean": {"rev-vdW-DF2": 0.45, "r²SCAN+rVV10": 0.39, "optB88-vdW": 0.54, "RPBE": 0.55}}, "top_above_the_free_molecule_eV": {"covered": {"rev-vdW-DF2": 0.78, "r²SCAN+rVV10": 0.8, "optB88-vdW": 0.58, "RPBE": 2.54, "range": "1.96 eV, 167% of their mean size (0.22 eV without RPBE)", "signs": "agree"}, "clean": {"rev-vdW-DF2": -2.02, "r²SCAN+rVV10": -2.73, "optB88-vdW": -1.94, "RPBE": 1.02}}, "top_above_the_products_eV": {"covered": {"rev-vdW-DF2": 2.71, "r²SCAN+rVV10": 3.71, "optB88-vdW": 2.49, "RPBE": 1.69, "range": "2.02 eV, 76% of their mean size (1.22 eV without RPBE)"}, "clean": {"rev-vdW-DF2": 0.79, "r²SCAN+rVV10": 0.81, "optB88-vdW": 0.76, "RPBE": 0.75}}, "reaction_energy_eV": {"covered": {"rev-vdW-DF2": -0.93, "r²SCAN+rVV10": -1.85, "optB88-vdW": -0.7, "RPBE": 0.36, "range": "2.21 eV, 230% of their mean size (1.15 eV without RPBE)", "signs": "differ, but only by RPBE's"}, "clean": {"rev-vdW-DF2": -0.34, "r²SCAN+rVV10": -0.42, "optB88-vdW": -0.22, "RPBE": -0.2}}, "rise_of_the_top_from_the_clean_face_eV": {"rev-vdW-DF2": 2.8, "r²SCAN+rVV10": 3.52, "optB88-vdW": 2.52, "RPBE": 1.52, "range": "2.00 eV, 77% of their mean size (1.00 eV without RPBE)", "signs": "agree"}, "rates": {"about": "By transition-state theory, at kT/h over the highest in free energy of the top and the two sides, with no tunnelling, diffusion or count of equivalent paths. Where two fragments meet, a constant is per site, and is to be multiplied by both coverages. The adsorbate's atoms vibrate harmonically on a rigid slab, with imaginary modes and those under 50 cm⁻¹ raised to that, which understates the entropy of what is loosely bound. They leave out the layer's own vibrations and the entropy of its arrangements.", "°C": [200, 300, 400], "forward": {"rev-vdW-DF2_zero_point_change_to_the_top_eV": -0.17, "rev-vdW-DF2_prefactor_over_the_top_at_300_°C_per_s": "1.1e+12", "log10_rate_constant_per_s": {"rev-vdW-DF2": [-5.1, -2.1, 0.1], "r²SCAN+rVV10": [-5.9, -2.7, -0.5], "optB88-vdW": [-5.2, -2.2, 0.0], "RPBE": [-7.9, -4.4, -1.9], "range": [2.8, 2.3, 2.0], "range_without_RPBE": [0.8, 0.6, 0.6]}}, "backward": {"rev-vdW-DF2_zero_point_change_to_the_top_eV": -0.01, "rev-vdW-DF2_prefactor_over_the_top_at_300_°C_per_s": "5.3e+14", "log10_rate_constant_per_s": {"rev-vdW-DF2": [-14.1, -9.0, -5.4], "r²SCAN+rVV10": [-24.7, -17.7, -12.8], "optB88-vdW": [-11.8, -7.1, -3.8], "RPBE": [-3.2, 0.0, 2.3], "range": [21.5, 17.7, 15.1], "range_without_RPBE": [12.9, 10.6, 9.0]}}, "from_the_gas": {"about": "Of an ideal gas that is trapped at every collision, and then either leaves or takes this step, on 15 sites a nm².", "collisions_per_site_and_s_at_10_Pa": [5000.0, 4600.0, 4200.0], "log10_chance_per_collision": {"rev-vdW-DF2": [-13.5, -12.1, -11.1], "r²SCAN+rVV10": [-13.6, -12.2, -11.2], "optB88-vdW": [-11.4, -10.4, -9.6], "RPBE": [-32.3, -27.6, -24.3], "range": [20.9, 17.2, 14.7], "range_without_RPBE": [2.2, 1.8, 1.6]}}}, "in_rev-vdW-DF2": {"apart": {"Rh(C2H4)2(acac)*": "no bond to the slab", "Rh(CH3C(O)CHC(CH2)O)(C2H4)2*": "Rh to 3 Si; C to 1 Si (×3); O to 1 Si; O to 2 Si", "H*": "H to 1 Si"}, "along_the_path": {"before": {"eV_against_the_top_on_the_structures_mesh": -1.75, "parting_C14–H17_Å": 1.1, "bonded": "no bond to the slab"}, "top": {"eV_against_the_top_on_the_structures_mesh": 0.0, "parting_C14–H17_Å": 2.09, "bonded": "H to 1 Si"}, "after": {"eV_against_the_top_on_the_structures_mesh": -1.31, "parting_C14–H17_Å": 2.9, "bonded": "C to 1 Si; H to 1 Si"}}, "at_the_top": {"bonds_to_the_slab_Å": {"H17–Si(l)": [1.53]}, "own_bonds_Å": {"Rh1–C2": 2.13, "Rh1–C5": 2.14, "C2–C5": 1.4, "Rh1–C8": 2.14, "Rh1–C11": 2.13, "C8–C11": 1.4, "C14–C18": 1.41, "Rh1–O19": 2.03, "C18–O19": 1.31, "C18–C20": 1.43, "C20–C22": 1.4, "C22–C23": 1.51, "Rh1–O27": 2.04, "C22–O27": 1.29}, "bader_charge_e": -0.64, "bader_charges_e": {"Rh1": 0.73, "C2": -0.07, "C5": -0.09, "C8": -0.09, "C11": -0.07, "C14": -0.1, "C18": 0.7, "O19": -1.08, "C20": -0.07, "C22": 0.72, "C23": 0.01, "O27": -1.09}, "work_function_eV": {"the_layer_alone": 5.15, "with_it": 4.79}, "wavenumbers_cm-1": "61i 24 33 42 58 85 91 106 110 125 145 172 183 186 213 225 256 272 277 376 390 397 419 446 466 490 533 566 602 632 665 675 687 708 755 779 803 808 900 915 926 927 951 955 968 983 1000 1003 1017 1174 1183 1190 1229 1238 1260 1343 1363 1393 1405 1414 1419 1422 1445 1481 1486 1497 1732 2939 2996 2999 3003 3026 3029 3034 3060 3078 3081 3088 3108 3114 3161", "structure_Å": "Rh1 0.00 0.00 5.55; C2 0.45 -1.73 6.71; H3 -0.34 -1.98 7.42; H4 1.44 -1.56 7.14; C5 0.33 -2.10 5.36; H6 1.23 -2.21 4.75; H7 -0.55 -2.64 5.00; C8 -2.11 -0.28 5.32; H9 -2.37 -1.32 5.11; H10 -2.45 0.44 4.57; C11 -1.83 0.15 6.62; H12 -1.94 1.20 6.88; H13 -1.87 -0.55 7.46; C14 0.24 4.22 5.02; H15 -0.82 4.47 5.02; H16 0.97 5.00 5.25; H17 0.77 5.30 3.31; C18 0.64 2.87 5.13; O19 -0.31 1.96 5.15; C20 2.04 2.58 5.21; H21 2.71 3.44 5.21; C22 2.64 1.32 5.33; C23 4.13 1.22 5.48; H24 4.51 0.37 4.89; H25 4.65 2.14 5.18; H26 4.37 1.01 6.54; O27 2.02 0.18 5.37; Si(l) 0.96 5.74 1.85"}}, "notes": ["Rh(C2H4)2(acac)* is bound differently on the clean face (Rh to 2 Rh; C to 1 Rh (×3); O to 1 Rh (×2)), so the two faces' values are of unlike states.", "Rh(C2H4)2(acac)* is taken as it lands from the gas, with no full bond from its Rh to the slab. A form with one may be much lower, and may be the one in which it lands on another face.", "Rh(CH3C(O)CHC(CH2)O)(C2H4)2* is bound differently on the clean face (Rh to 3 Rh; C to 3 Rh; H to 1 Rh; C to 1 Rh (×2); O to 1 Rh), so the two faces' values are of unlike states.", "Some of the clean face's values are from a cell of another width.", "In RPBE the reactant lies above the free molecule at this structure, so barriers and rates from that state mean little there."], "doubts": ["Some of these results are doubtful; see the notes after them."], "notes_on_the_results": {"doubts": ["On PET-MAD 12 of 112 starts of Rh(C2H4)2(acac)* on the clean face broke up, so it may split as it lands. Its state is only the lowest that stayed whole."]}, "run_times": ["a search for a fragment's layers with the learned potential PET-MAD (133 atoms): 6,800 s on 16 vCPUs (Intel Xeon).", "anneals by molecular dynamics, and relaxations with a learned potential, and not DFT (125 atoms): 88 s on one shared H100.", "relaxations with a learned potential, and not DFT (125 atoms): 2 s on one shared H100.", "rev-vdW-DF2 relaxation of a slab in our DFT code, 4 runs (125 atoms): 75 to 364 s each on 16 vCPUs (AMD EPYC, Intel Xeon).", "rev-vdW-DF2 single point on a slab in our DFT code, with a search for lower electronic states, 3 runs (125 atoms): 78 to 1,546 s each on 16 vCPUs (AMD EPYC, Intel Xeon).", "a search for a fragment's poses with the learned potential PET-MAD (152 atoms): 1,344 s on 16 vCPUs (AMD EPYC).", "a search for a step's saddles with the learned potential PET-MAD (152 atoms): 8,147 s on 16 vCPUs (AMD EPYC).", "rev-vdW-DF2 search for a saddle and its ends in our DFT code, with the learned potential PET-MAD choosing the steps, 2 runs (152 atoms): 17,821 to 18,869 s each on 16 vCPUs (AMD EPYC, Intel Xeon).", "r²SCAN+rVV10 single point on a slab in our DFT code, with a search for lower electronic states, 2 runs (125 to 152 atoms): 351 to 723 s each on 16 vCPUs (AMD EPYC).", "optB88-vdW single point on a slab in our DFT code, with a search for lower electronic states, 2 runs (125 to 152 atoms): 103 to 175 s each on 16 vCPUs (AMD EPYC).", "RPBE single point on a slab in our DFT code, with a search for lower electronic states, 2 runs (125 to 152 atoms): 128 to 135 s each on 16 vCPUs (AMD EPYC, Intel Xeon).", "rev-vdW-DF2 relaxation of a held top in our DFT code, with the learned potential PET-MAD choosing the steps (152 atoms): 211 s on 16 vCPUs (AMD EPYC).", "rev-vdW-DF2 single point on a slab in our DFT code, with a search for lower electronic states (152 atoms): 1,312 s on 32 vCPUs (Intel Xeon).", "rev-vdW-DF2 force constants of an adsorbate by finite differences in our DFT code, 4 runs (152 atoms): 2,627 to 5,552 s each on 16 vCPUs (AMD EPYC, Intel Xeon).", "a run of our DFT code that needed more memory (152 atoms): 4,488 s on 16 vCPUs (Intel Xeon).", "rev-vdW-DF2 force constants of an adsorbate by finite differences in our DFT code (152 atoms): 3,567 s on 32 vCPUs (Intel Xeon)."]}